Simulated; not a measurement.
{"formula": "Ba2La2CoW2O12", "space_group": "R-3m", "property": "magnetic ordering temperature, exchange couplings and magnons", "method": {"name": "r²SCAN+U (U = 2.3 eV on Co and 3 eV on W) fit to collinear orders' energies, with a classical Monte Carlo", "program": "The DFT code and UppASD 6.0.2", "known_error": "On oxides and fluorides with a U it was mostly too low, and came within a quarter of the measured ordering temperature for 7 of 9 in our first test but only 1 of 11 in a second, where it gave 0.1 to 2 times the measured one, and it was far too high for a ferromagnetic iodide."}, "notes": ["These values belong to the calculated collinear order, which may well not be the real one, and another order would have others.", "The couplings are from the energies of collinear orders, with the relaxed crystal held. 6 runs were made, in cells of up to 38 atoms. The k-meshes have 16 points.", "The values leave out spin–orbit coupling.", "The remaining notes are on the crystal's structure and ground state.", "In our tests on oxides, the gap in r²SCAN with a U missed measured ones by 0.5 eV on average, and was about as often too wide as too narrow.", "r²SCAN+U can choose the wrong magnetic order, or give one to a crystal that really has none."], "caution": "Some of these results are doubtful; see the notes after them.", "values": {"curie_temperature_K": null}, "structure": {"cell": {"a": 5.669, "c": 27.461}, "sites": [["Ba", "6c", 0, 0, 0.1334], ["La", "6c", 0, 0, 0.294], ["Co", "3a", 0, 0, 0], ["W", "6c", 0, 0, 0.4191], ["O", "18h", 0.1543, 0.8457, 0.6281], ["O", "18h", 0.1677, 0.8323, 0.2157]], "relaxed_in": "r²SCAN+U (U = 2.3 eV on Co and 3 eV on W)", "starting_structure": "a calculated one from the Open Quantum Materials Database"}, "ground_state": {"method": "r²SCAN+U", "program": "dft", "energy_above_hull_meV_per_atom": 25, "magnetic_order": "ferromagnetic", "kind_of_order_is_decided_in_this_method": false}, "notes_on_the_results": {"notes": ["The fit is too poor for any of the figures below to be given as a value. Such a misfit comes from couplings of more than two spins, from orbitals that are filled differently in different orders, or from longer couplings than could be fitted.", "They are fitted to E = −Σ J e·e over pairs of unit vectors, so a positive J favours parallel spins. There are 2 couplings, out to 9.7 Å, which take in those of longer bonds. Of the couplings, 1 is too small to tell from none, and taken as none. The fit misses the energies by 0.00 meV per spin, where those energies span 0.02 meV per spin. The spins are Co 3.0 μB, by the orders' net moments.", "No coupling reaches 0.01 meV, so its spins are as good as free, and there are no values.", "The remaining notes are on the crystal's structure and ground state.", "The magnetic order is undecided, since the lowest states are too close to rank with confidence."]}, "run_times": {"this_property": ["r²SCAN+U single point, 4 runs (38 atoms, 16 k-points, spin-polarised): 13 to 27 s each on 16 vCPUs (AMD EPYC), summing to 74 s.", "r²SCAN+U single point, 2 runs (38 atoms, 16 k-points, spin-polarised): 26 to 28 s each on 4 vCPUs (AMD EPYC).", "Together these used 23 vCPU-minutes."]}}